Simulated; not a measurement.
{"formula": "Li2SnSe3", "space_group": "Cc", "property": "point defect", "of": {"defect": "Sb on Sn's site"}, "method": {"name": "DD-RSH-CAM supercell at one k-point, with the atoms held where r²SCAN+rVV10 left them after a search in PBEsol, and corrected for its size", "program": "VASP 6.6.1, with our DFT code for the band gap and the permittivities, and pydefect 0.10.1 for the correction", "known_error": "Seventeen donors' levels were 0.19 eV from measured ones on average, but the six deeper than 0.1 eV were 0.4 off and the worst 1.7."}, "notes": ["Charges from +1 to −1 were calculated, in a supercell of 48 atoms whose images lie 10.6 Å apart. There, at one mean-value k-point, away from Γ, VASP relaxed eleven defect structures with PBEsol, and then, with r²SCAN+rVV10, the best at each charge that the defect held. A relaxation stops, often at its first step in the second functional, once it is predicted to gain under 4 meV more in the first or 8 meV in the second, and that gain is counted. One that runs out of steps may have up to 50 meV left. The size correction (after Kumagai and Oba) uses a static permittivity of 7.1 to 9.6 by axis.", "Only the nearest neighbours are listed, so longer bonds may be left out.", "The remaining notes are on the crystal's structure and ground state.", "The gap in r²SCAN+rVV10 is typically 20 to 30% too narrow, by our tests."], "structure": {"cell": {"a": 12.522, "b": 7.21, "c": 7.826, "beta": 120.98}, "sites": [["Li", "4a", 0, 0.0658, 0], ["Li", "4a", 0.1739, 0.4123, 0.5264], ["Sn", "4a", 0.3172, 0.0852, -0.0068], ["Se", "4a", 0.1235, 0.0972, 0.3746], ["Se", "4a", 0.2921, 0.4174, 0.897], ["Se", "4a", 0.4575, 0.0797, 0.3828]], "relaxed_in": "r²SCAN+rVV10", "starting_structure": "a measured one from the Crystallography Open Database"}, "values": {"host_band_gap_eV": 2.88, "stable_charges": [1, 0, -1], "transition_levels": [{"charges": "+1/0", "above_valence_band_eV": 1.74, "below_conduction_band_eV": 1.14}, {"charges": "0/-1", "above_valence_band_eV": 2.12, "below_conduction_band_eV": 0.76}]}, "ground_state": {"method": "r²SCAN+rVV10", "program": "our DFT code", "energy_above_hull_meV_per_atom": 0, "magnetic_order": "none"}, "notes_on_the_results": {"notes": ["VASP then ran DD-RSH-CAM on three of the defect's structures and on the perfect cell, with the atoms held. Those are the states that were stable in r²SCAN or might become so, and the hybrid hasn't tested any other charge. The valence-band top is the perfect cell's highest level, moved by r²SCAN's step from its k-point to the true top, and the gap of 2.9 eV is DD-RSH-CAM's by our DFT code. These values leave out spin–orbit coupling, which narrows the ground state's gap by 0.07 eV. DD-RSH-CAM's share of exact exchange falls from 100% at short range to 19% at long range, which is the inverse of the crystal's electronic permittivity, and is half way between at 0.4 Å.", "As the Fermi level rises through the gap, the defect's charge goes from +1 to 0, then −1. (+1/0) lies 1.74 eV above the valence-band top and 1.14 eV below the conduction-band bottom. (0/−1) lies 2.12 eV above the valence-band top and 0.76 eV below the conduction-band bottom.", "Counting from the valence-band top, the study from r²SCAN+rVV10's energies, in HSE06's gap of 2.2 eV, has (+1/0) at 1.07 eV; (0/−1) at 1.57 eV. That puts (+1/0) 1.14 eV and (0/−1) 0.64 eV below HSE06's conduction-band bottom.", "At a charge of +1, it has 4 Se at 2.47 to 2.59 Å, where Sn had 4 Se at 2.48 to 2.62 Å. At a charge of 0, with one unpaired electron and 90% of the atoms' spin on four Se and one Sb, it has 4 Se at 2.52 to 2.76 Å, where Sn had 4 Se at 2.48 to 2.62 Å. At a charge of −1, it has 4 Se at 2.57 to 2.94 Å, where Sn had 4 Se at 2.48 to 2.62 Å, and lies 0.4 Å off the site."]}, "run_times": {"this_property": ["Our DFT code, r²SCAN DFPT permittivity and Born charges with their ground state (12 atoms, 48 k-points, further k-points of its own for the field's response): 75 s on 16 vCPUs (AMD EPYC).", "Our DFT code, RPA@r²SCAN dielectric matrix at one q-point with its ground state (12 atoms, 3 k-points, 1,264 empty bands, 150 eV screening cutoff): 51 s on 16 vCPUs (AMD EPYC).", "Our DFT code, DD-RSH-CAM single point (12 atoms, 36 k-points): 62 s on 16 vCPUs (AMD EPYC).", "Our DFT code, r²SCAN single point, 2 runs (12 atoms): 12 s (36 k-points) and 18 s (5×5×5 k-mesh) on 4 vCPUs (AMD EPYC 9R45).", "Our DFT code, r²SCAN single point with band energies, 3 runs (12 atoms): from 23 s (36 k-points, bands at 5 k-points) to 43 s (36 k-points, bands at 75 k-points) on 4 vCPUs (Intel Xeon), summing to 99 s.", "Our DFT code, HSE06 single point (12 atoms, 36 k-points): 84 s on 16 vCPUs (Intel Xeon).", "Our DFT code, r²SCAN DFPT Γ-point phonons, permittivity and Born charges with their ground state (12 atoms, 48 k-points, further k-points of its own for the field's response): 95 s on 16 vCPUs (AMD EPYC).", "pydefect, finite-size charge corrections, 12 runs: 1 to 2 s each on 4 vCPUs (AMD EPYC), summing to 17 s.", "Its runs, timed or not, include those on the perfect crystal, and the semilocal search for the defect's structures."]}}